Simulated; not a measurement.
{"formula": "CaCoNi", "space_group": "Imma", "property": "Bader charges", "method": {"name": "r²SCAN, with Bader's analysis of the density", "program": "our DFT code", "known_error": "In our tests on over 100 crystals, our DFT code's and VASP's mean charges of an element differed by 0.01 e in the median, and by about 0.3 e at most, in perchlorates, where our DFT code's match a calculation with all the electrons."}, "notes": ["A Bader charge is not an oxidation state: in a salt it's usually smaller, and in an alloy it also counts how the atoms share the space.", "Our own script averages the atoms' charges, and gives any maximum of the density on a bond between two like atoms of a non-metal or metalloid to those atoms.", "Electrons between the atoms, as in an electride, count as an atom's unless the density has a maximum there.", "The remaining notes are on the crystal's structure and ground state.", "r²SCAN puts the magnetic metals Cr, Fe and Co too low in energy beside many of their compounds, so one that has been made can seem unstable, most of all where that element is among its competing phases.", "r²SCAN can give a metal moments that are too large, or that the real one lacks, and can choose the wrong order."], "values": {"mean_charges_e": {"Ca": 1.25, "Co": -0.49, "Ni": -0.75}, "mean_basin_volumes_Å3": {"Ca": 12.6, "Ni": 17.4, "Co": 16.7}}, "structure": {"cell": {"a": 5.259, "b": 4.877, "c": 7.283}, "sites": [["Ca", "4e", 0, 0.25, 0.6276], ["Ni", "4c", 0.25, 0.25, 0.25], ["Co", "4a", 0, 0, 0]], "relaxed_in": "r²SCAN", "starting_structure": "a guess, made by putting other elements into a structure that a learned potential had relaxed, and scaling its cell"}, "ground_state": {"method": "r²SCAN", "program": "our DFT code", "energy_above_hull_meV_per_atom": 106, "magnetic_order": "ferromagnetic"}, "run_times": {"this_property": ["Our DFT code, r²SCAN single point with Bader charges (6 atoms, 10×10×10 k-mesh, spin-polarised): 79 s on 4 vCPUs (AMD EPYC)."]}}